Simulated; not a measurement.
{"formula": "NbRuZn4", "space_group": "F-43m", "property": "orbital make-up of the electronic states", "method": {"name": "r²SCAN, with Löwdin's projections of the states", "program": "our DFT code", "known_error": "In our tests on 61 crystals, our DFT code and VASP agreed within 0.05 eV on a centre and 1 point on a share nine times in ten, but another choice of orbitals often changes a share by 10 to 60% of itself, and typically moves a centre by 0.1 eV, or by 0.3 for an early metal's d and 0.7 for a metal's p."}, "notes": ["Our DFT code projects the states on free atoms' orbitals, made orthogonal by Löwdin's method, and our own script averages over energy, so counts and shares are approximate.", "A shell's centre is the mean energy of the middle 80% of its filled states, over all its element's atoms, and its marks are the means around their 10% and 90% points. Its count includes its share of the bonds, so a formally empty shell has one too.", "In our tests against measurement (in arXiv:1505.05245 and arXiv:2007.11150), r²SCAN put the d states of Zn and Cd 1.6 to 3.2 eV too high.", "Energies are from the Fermi level, and states are counted down to −12 eV, or −17 for Nb 4d and Zn 3d. A shell may have gaps between its marks, so its centre is a mean and needn't be a level. Weight in a distant band can pull a mark far out, and the centre too.", "Densities of states are of both spins, and are converged to about 5%, except beside narrow peaks and in dips. Those at the Fermi level are averaged over about 0.1 eV, so beside a steep edge they take in its tail.", "The rest of the states lies in shells that aren't named, such as most elements' outer s, or in no orbital, as between the atoms. Most metals' empty p shells aren't projected on, so their neighbours' counts and shares take in part of that weight."], "structure": {"cell": {"a": 6.916}, "sites": [["Nb", "4a", 0, 0, 0], ["Ru", "4c", 0.25, 0.25, 0.25], ["Zn", "16e", 0.6249, 0.6249, 0.6249]], "relaxed_in": "r²SCAN", "starting_structure": "a calculated one from the Alexandria database"}, "values": {"filled_shells": {"Nb 4d": {"electrons_per_atom": 4.8, "centre_eV": -2.59, "lower_mark_eV": -6.5, "upper_mark_eV": -0.3}, "Ru 4d": {"electrons_per_atom": 7.7, "centre_eV": -2.58, "lower_mark_eV": -4.7, "upper_mark_eV": -1.3}, "Zn 3d": {"electrons_per_atom": 9.9, "centre_eV": -8.11, "lower_mark_eV": -8.9, "upper_mark_eV": -7.4}}, "states_at_the_fermi_level_per_eV_per_atom": 0.47, "mean_states_per_eV_per_atom_in_ranges_from_the_fermi_level": {"−1.5 to 0 eV": 0.31, "−0.3 to 0 eV": 0.47, "0 to 0.3 eV": 0.66, "0 to 1.5 eV": 0.66}, "shares_at_the_fermi_level_percent": {"Nb 4d": 66, "Ru 4d": 19, "Zn 3d": 2, "the rest": 12}, "states_at_the_fermi_level_per_eV_per_atom_of_its_element": {"Nb 4d": 1.88, "Ru 4d": 0.54, "Zn 3d": 0.018}}, "ground_state": {"method": "r²SCAN", "program": "our DFT code", "energy_above_hull_meV_per_atom": 72, "magnetic_order": "none"}, "notes_on_the_results": {"notes": ["Within 1.5 eV of the Fermi level the density of states, per eV and atom and averaged over about 0.1 eV, is highest (0.88) at +0.50 eV. It stays above half of that from −0.23 to +1.28 eV. Within 1.5 eV of the Fermi level it is lowest (0.073) at −0.55 eV."]}, "run_times": {"this_property": ["Our DFT code, r²SCAN single point with density of states (6 atoms, 9×9×9 k-mesh, 17×17×17 k-mesh for the density of states): 27 s on 4 vCPUs (Intel Xeon)."]}}